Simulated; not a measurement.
{"material": "amorphous SiO₂/largely crystalline HfO₂ with an oxide layer of 50% B and 50% Pa, at 3.6×10¹⁴ cations/cm²", "family": "thinner and thicker dipole layers between amorphous silica and largely crystalline hafnia", "design": {"dopant": "Pa", "codopant": "B", "share": 50, "cations": 4}, "added_cations_1e14_per_cm2": {"B": 1.81, "Pa": 1.81}, "method": "Learned potentials made this structure. NEP89 quenched the two films, and PET-MAD relaxed them, and then, with every mass set to 25 u, melted the middle of the stack at 5000 K, held it at 3200 K for 4.5 ps, cooled it to 1400 K in 9 ps and then to 100 K, and relaxed it. r²SCAN at 500 eV (PAW, Γ point, dipole correction) then relaxed it for up to 12 steps, towards 0.12 eV/Å. Atoms tagged 0 stayed where the potentials put them, and those tagged 2 moved as one body. The undoped stacks' and crystalline oxides' values were calculated beforehand in the DFT code, with the same PAW files. A threshold shift is the vacuum step of a blank, which is the same stack with a layer of HfO₂, less this stack's. The blank's layer has as many cations as this one. What HSE06 adds to the blank is taken from a blank with eight. No cell was tested for whether bonds still join the silica to the hafnia.", "check_against_measurements": "At this dose the method failed its check. With La, Al and Y, mean shifts from the blank were 0.165 V off, where predicting no shift gives 0.166, though the three came out in the measured order. From the stack with no layer, which wasn't the check's zero, they were 0.05 V off. The measured values were interpolated or scaled from other doses, and the other elements and quantities are unchecked at this one. No measured shift was compared for B. No measured shift was compared for Pa.", "limits": "There is no silicon channel, gate metal or fixed charge, and the layer was put at the interface by hand. The potentials have no explicit long-range electrostatics. PET-MAD's energies favour large dipoles more than r²SCAN's do, so it probably exaggerates differences between layers. The slab's free faces can set its gap. The melt's height is fixed by an assumed volume for each oxide, which the added thickness mostly repeats.", "note": "This is one small glass. Its step scatters from glass to glass by 0.6 to 1.2 V, depending on the layer, so only the mean of many is a prediction. A state's shares are as the DFT code divides it among the atoms, and another division would give other shares.", "zero_of_the_shifts": "The blank only adds HfO₂ to HfO₂, which should shift nothing, yet its vacuum step lies 0.21 ± 0.05 V from that of the stack with no layer, for an unknown cause. So the zero of these shifts is unsure by about that much, and those from the blank were mostly more negative than the measured ones.", "threshold_shift_of_all_cells_V": {"mean": -0.231, "standard_error": 0.065, "cells": 126, "mean_from_the_stack_with_no_layer": -0.014}, "r2SCAN": {"vacuum_step_hafnia_less_silica_eV": 0.002, "slab_gap_eV": 2.5, "highest_filled_state_shares": {"Si": 0.0, "O": 0.95, "Hf": 0.05, "B": 0.0, "Pa": 0.0}, "lowest_empty_state_shares": {"Si": 0.0, "O": 0.1, "Hf": 0.0, "B": 0.0, "Pa": 0.89}, "threshold_shift_V": -1.163, "largest_force_left_eV_per_angstrom": 0.058, "dopants": {"B": {"effective_coordination_number": 2.99, "oxygen_bond_angstrom": 1.372, "share_of_its_oxygens_on_Si": 0.33, "share_of_its_oxygens_on_Hf": 0.5}, "Pa": {"effective_coordination_number": 5.98, "oxygen_bond_angstrom": 2.215, "share_of_its_oxygens_on_Si": 0.64, "share_of_its_oxygens_on_Hf": 0.5}}, "Si_O_Si_bridges": 38, "oxygens_on_one_Si": 20, "O_O_bonds": 0}, "structure_from_the_learned_potentials": {"cell_angstrom": [10.5, 10.5, 28.0], "elements": "Si Si O O Si O O Si O Si Si Si O O O O Si Si O O O O Si O O O O O Si O Si O O O O O Si O Si O Si O O O O O O O O O Si O Si Si Si Si O Si O O O O O Si Si O O O O O O Si O Hf O Hf O O O O O O O O O Hf O Hf Hf O O O O O O Hf Hf O Hf Hf O O O O O O Hf Hf O Hf Hf Hf O O Hf O Hf O O Hf O Hf O O Hf Hf O Hf O O O O O O Hf O O O O Hf O Hf O O B O B Pa O O O O O O Pa O", "tags": "011000010001101000101101010110100101011010111000000101110001111011010101222121111121211212211212111121122221112122212222222212112221112211221111111111111111", "positions_angstrom": [[4.136, 7.156, 6.457], [3.83, 0.709, 13.41], [4.608, 4.523, 11.388], [8.192, 3.64, 8.776], [0.783, 10.255, 6.109], [3.46, 0.611, 9.142], [5.888, 6.121, 8.676], [2.646, 6.593, 10.667], [10.328, 5.417, 8.054], [1.398, 2.364, 6.603], [1.23, 7.497, 6.028], [5.39, 8.831, 14.098], [2.807, 1.331, 14.504], [1.045, 3.868, 6.179], [2.856, 2.738, 10.354], [9.166, 0.664, 8.974], [3.33, 0.616, 7.534], [4.938, 7.411, 9.073], [2.521, 6.505, 12.288], [4.761, 0.127, 6.995], [0.876, 9.257, 15.599], [6.335, 5.577, 13.345], [5.347, 4.935, 7.654], [4.019, 2.642, 16.605], [4.253, 4.158, 8.563], [4.055, 9.658, 13.795], [7.31, 9.97, 7.21], [0.153, 4.352, 12.781], [9.161, 7.754, 11.158], [4.71, 5.647, 6.338], [8.779, 3.516, 10.232], [0.608, 2.029, 7.984], [0.932, 1.259, 5.474], [1.151, 0.682, 10.257], [3.703, 7.352, 8.016], [2.486, 5.157, 9.983], [5.804, 9.42, 7.279], [4.672, 9.468, 17.052], [7.07, 6.972, 12.957], [8.168, 1.87, 6.829], [0.051, 1.417, 9.366], [9.794, 10.191, 6.706], [3.712, 3.72, 14.183], [3.251, 0.665, 11.889], [1.303, 7.216, 10.019], [0.265, 6.257, 5.585], [1.03, 7.616, 7.658], [5.348, 8.243, 6.21], [2.071, 10.156, 7.128], [5.714, 8.797, 8.782], [7.937, 3.423, 7.202], [10.098, 2.681, 10.32], [8.584, 0.428, 7.453], [2.72, 1.164, 10.466], [3.714, 4.106, 10.153], [9.159, 3.847, 13.112], [6.418, 3.913, 7.025], [10.377, 4.962, 6.492], [2.784, 7.264, 5.601], [4.098, 7.339, 10.454], [8.819, 9.335, 11.311], [8.3, 4.06, 11.609], [9.004, 4.668, 16.658], [0.256, 6.779, 8.823], [3.016, 2.75, 15.278], [7.848, 6.87, 11.544], [2.973, 2.084, 6.904], [9.416, 7.324, 9.582], [0.846, 8.879, 5.258], [10.292, 7.366, 12.254], [8.918, 4.305, 6.247], [5.969, 10.328, 17.759], [3.502, 0.229, 22.678], [10.122, 7.226, 21.214], [5.988, 1.977, 20.914], [8.427, 5.282, 18.591], [5.985, 5.476, 20.921], [1.267, 8.639, 18.097], [3.274, 7.436, 17.135], [6.635, 5.782, 17.853], [8.847, 2.377, 13.619], [6.413, 1.027, 16.662], [0.736, 8.975, 20.922], [9.211, 10.096, 13.578], [0.734, 5.478, 20.927], [9.431, 8.655, 14.912], [4.708, 7.543, 19.099], [2.209, 1.978, 22.306], [3.298, 9.016, 18.527], [8.75, 3.726, 22.683], [8.711, 1.982, 20.719], [9.983, 1.802, 17.12], [9.916, 0.087, 19.057], [3.464, 1.984, 20.722], [6.768, 8.736, 17.698], [10.121, 3.727, 21.211], [0.527, 3.794, 17.305], [4.771, 3.56, 18.984], [0.832, 6.115, 13.385], [8.59, 1.884, 18.617], [5.986, 8.976, 20.919], [7.981, 7.516, 14.161], [9.772, 3.72, 19.077], [3.462, 8.975, 20.725], [3.5, 3.726, 22.681], [8.708, 5.476, 20.726], [2.208, 5.476, 22.311], [3.411, 2.096, 18.602], [1.863, 3.193, 18.576], [8.514, 9.015, 18.633], [2.207, 8.975, 22.309], [0.564, 10.418, 17.231], [8.75, 0.229, 22.673], [8.749, 7.227, 22.684], [7.456, 8.975, 22.307], [9.186, 7.148, 18.887], [10.124, 0.227, 21.206], [6.309, 3.725, 22.732], [3.459, 5.476, 20.724], [7.458, 1.978, 22.303], [3.499, 7.226, 22.679], [4.874, 0.227, 21.208], [6.311, 0.229, 22.732], [1.059, 3.725, 22.738], [1.441, 7.272, 16.484], [7.456, 5.475, 22.309], [5.082, 7.586, 15.074], [5.719, 3.904, 17.222], [1.061, 0.228, 22.732], [1.059, 7.229, 22.742], [6.308, 7.227, 22.735], [7.344, 3.404, 18.427], [7.32, 0.281, 18.808], [9.155, 9.438, 16.75], [4.871, 3.726, 21.207], [8.71, 8.973, 20.724], [1.578, 3.298, 15.703], [7.127, 3.544, 15.634], [0.736, 1.978, 20.919], [4.871, 7.224, 21.208], [4.858, 5.351, 16.129], [5.297, 7.249, 17.15], [2.353, 0.435, 17.982], [10.468, 6.928, 15.006], [8.495, 10.158, 12.38], [2.396, 6.222, 14.796], [8.249, 4.342, 15.548], [7.143, 1.247, 14.444], [0.824, 5.723, 17.47], [6.587, 9.733, 14.701], [8.693, 4.81, 14.327], [5.236, 1.519, 13.597], [7.464, 0.524, 12.348], [4.792, 0.286, 19.019], [4.312, 5.664, 13.871], [5.844, 8.055, 12.733]]}, "structure_after_r2SCAN": {"cell_angstrom": [10.5, 10.5, 28.0], "elements": "Si Si O O Si O O Si O Si Si Si O O O O Si Si O O O O Si O O O O O Si O Si O O O O O Si O Si O Si O O O O O O O O O Si O Si Si Si Si O Si O O O O O Si Si O O O O O O Si O Hf O Hf O O O O O O O O O Hf O Hf Hf O O O O O O Hf Hf O Hf Hf O O O O O O Hf Hf O Hf Hf Hf O O Hf O Hf O O Hf O Hf O O Hf Hf O Hf O O O O O O Hf O O O O Hf O Hf O O B O B Pa O O O O O O Pa O", "tags": "011000010001101000101101010110100101011010111000000101110001111011010101222121111121211212211212111121122221112122212222222212112221112211221111111111111111", "positions_angstrom": [[4.136, 7.156, 6.457], [3.694, 0.41, 13.296], [4.239, 4.434, 11.387], [8.192, 3.64, 8.776], [0.783, 10.255, 6.109], [3.46, 0.611, 9.142], [5.888, 6.121, 8.676], [2.584, 6.599, 10.601], [10.328, 5.417, 8.054], [1.398, 2.364, 6.603], [1.23, 7.497, 6.028], [5.166, 8.468, 13.805], [2.549, 0.843, 14.344], [1.045, 3.868, 6.179], [2.602, 2.738, 10.172], [9.166, 0.664, 8.974], [3.33, 0.616, 7.534], [4.938, 7.411, 9.073], [2.388, 6.357, 12.188], [4.761, 0.127, 6.995], [0.619, 8.874, 15.273], [6.066, 5.273, 13.105], [5.347, 4.935, 7.654], [3.668, 2.219, 16.342], [4.253, 4.158, 8.563], [3.872, 9.315, 13.38], [7.31, 9.97, 7.21], [-0.163, 4.184, 12.612], [8.978, 7.61, 11.098], [4.71, 5.647, 6.338], [8.714, 3.377, 10.223], [0.608, 2.029, 7.984], [0.932, 1.259, 5.474], [1.106, 0.589, 10.212], [3.703, 7.352, 8.016], [2.371, 5.223, 9.772], [5.804, 9.42, 7.279], [4.418, 9.001, 16.763], [6.887, 6.621, 12.783], [8.168, 1.87, 6.829], [0.049, 1.411, 9.354], [9.794, 10.191, 6.706], [3.267, 3.297, 13.914], [3.251, 0.714, 11.777], [1.242, 7.293, 10.042], [0.265, 6.257, 5.585], [1.03, 7.616, 7.658], [5.348, 8.243, 6.21], [2.071, 10.156, 7.128], [5.714, 8.797, 8.782], [7.937, 3.423, 7.202], [10.107, 2.676, 10.298], [8.584, 0.428, 7.453], [2.639, 1.158, 10.401], [3.496, 4.08, 10.03], [8.922, 3.526, 13.037], [6.418, 3.913, 7.025], [10.377, 4.962, 6.492], [2.784, 7.264, 5.601], [4.055, 7.298, 10.427], [8.418, 9.129, 11.131], [8.015, 3.654, 11.577], [8.674, 4.187, 16.45], [0.256, 6.779, 8.823], [2.642, 2.311, 15.039], [7.812, 6.517, 11.44], [2.973, 2.084, 6.904], [9.372, 7.243, 9.548], [0.846, 8.879, 5.258], [10.081, 7.427, 12.297], [8.918, 4.305, 6.247], [5.696, 9.787, 17.57], [3.098, -0.337, 22.377], [9.718, 6.661, 20.914], [5.584, 1.411, 20.614], [8.028, 4.746, 18.364], [5.581, 4.91, 20.621], [0.911, 8.144, 17.809], [2.959, 7.034, 16.774], [6.274, 5.29, 17.55], [8.745, 2.052, 13.591], [6.315, 0.585, 16.632], [0.332, 8.409, 20.621], [8.766, 9.838, 13.408], [0.33, 4.912, 20.627], [9.264, 8.274, 14.57], [4.356, 7.017, 18.755], [1.805, 1.412, 22.006], [2.961, 8.522, 18.221], [8.346, 3.16, 22.382], [8.307, 1.416, 20.418], [9.517, 1.265, 16.784], [9.549, -0.429, 18.738], [3.06, 1.418, 20.422], [6.491, 8.198, 17.396], [9.717, 3.161, 20.91], [0.134, 3.233, 17.068], [4.373, 3.053, 18.703], [0.629, 5.898, 13.193], [8.095, 1.302, 18.288], [5.582, 8.41, 20.618], [7.715, 7.143, 14.044], [9.358, 3.143, 18.778], [3.058, 8.409, 20.425], [3.096, 3.16, 22.38], [8.304, 4.91, 20.425], [1.804, 4.91, 22.01], [3.05, 1.558, 18.322], [1.444, 2.548, 18.307], [8.238, 8.448, 18.334], [1.803, 8.409, 22.009], [0.228, 9.957, 16.933], [8.346, -0.336, 22.372], [8.345, 6.661, 22.384], [7.053, 8.409, 22.006], [8.893, 6.582, 18.606], [9.721, -0.339, 20.905], [5.905, 3.16, 22.431], [3.055, 4.91, 20.424], [7.054, 1.412, 22.002], [3.095, 6.66, 22.378], [4.47, -0.338, 20.907], [5.907, -0.337, 22.431], [0.655, 3.159, 22.437], [1.1, 6.714, 16.307], [7.052, 4.91, 22.008], [4.754, 7.188, 14.699], [5.342, 3.456, 16.993], [0.658, -0.338, 22.432], [0.655, 6.663, 22.441], [5.904, 6.661, 22.434], [6.928, 2.911, 18.194], [6.964, -0.378, 18.715], [8.871, 8.902, 16.433], [4.467, 3.16, 20.906], [8.307, 8.407, 20.423], [1.166, 2.745, 15.445], [6.806, 3.069, 15.415], [0.333, 1.413, 20.618], [4.467, 6.659, 20.908], [4.54, 4.911, 15.794], [4.982, 6.804, 16.829], [2.046, -0.093, 17.629], [10.16, 6.465, 14.822], [8.109, 9.965, 12.182], [2.067, 5.738, 14.583], [7.899, 3.914, 15.357], [7.014, 0.858, 14.35], [0.605, 5.124, 17.252], [6.258, 9.42, 14.525], [8.292, 4.469, 14.166], [5.066, 1.198, 13.676], [7.147, 0.401, 12.162], [4.432, -0.252, 18.742], [4.039, 5.204, 13.634], [5.793, 7.802, 12.457]]}, "run_times": ["melt and quench of 2 cells with the learned potential PET-MAD, 64 runs (156 atoms): 2,902 to 4,770 s each on 4 vCPUs (AMD EPYC).", "r²SCAN relaxation, 127 runs (156 atoms): 248 to 3,036 s each on 16 vCPUs (AMD EPYC, Intel Xeon).", "HSE06 single point, 4 runs (156 atoms): 382 to 562 s each on 16 vCPUs (AMD EPYC)."]}